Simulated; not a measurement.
{"subject": "AlP with Ge on 6.25% of the P sites (1.5×10²¹ cm⁻³)", "series": ["Dopants on 6.25% of the P sites of AlP (1.5×10²¹ cm⁻³)", "Ge on P in AlP"], "host": {"name": "AlP", "space_group": "F-43m", "conventional_vectors_ang": {"a": [5.478, 0.0, 0.0], "b": [0.0, 5.478, 0.0], "c": [0.0, 0.0, 5.478]}, "about": "Its lattice was relaxed beforehand in our DFT code, with r²SCAN.", "conduction_edge_at": "X", "valence_edge_at": "Γ"}, "cell": {"about": "One neutral dopant in a periodic cell with the undoped lattice, so the dopants form an ordered array, all of them substitutional, with no pairs, clusters or compensating defects. It doesn't show whether so much can be dissolved, or how much of it would be active in a real sample. In particular, one neutral dopant can't form a negative DX centre by taking another's electron.", "formula": "Al16P15Ge", "nearest_dopants_apart_ang": 9.5, "vectors_ang": [[-5.478, 5.478, 5.478], [5.478, -5.478, 5.478], [5.478, 5.478, -5.478]]}, "structure": {"method": "r²SCAN in VASP 6.6.1 (our patched build), on a k-mesh of 3×3×3, through Γ, with our own optimiser. PBEsol first relaxed 6 starts with no symmetry in a cell of 64 atoms: the dopant on its site, with its neighbours moved out or in, with a bond broken in either of two ways, and shaken. r²SCAN then relaxed the lowest few there, each with the symmetry that it nearly had, and the best once more with no symmetry and a bond stretched. The lowest, and up to three others that might be lower at this concentration, were then relaxed in this cell. A form with less symmetry is taken only if it's lower by about 0.03 eV. In r²SCAN, a dopant whose valence differs from the replaced atom's began with a moment, and unless one is given lost it, or was lower without it. A hybrid's own relaxation, which wasn't run, might trap a carrier that this leaves free.", "site": "P site, beside 4 Al", "point_group": "-43m", "keeps_the_site's_symmetry": true, "dopant's_move_ang": 0.0, "bonds_ang": ["Al 2.431", "Al 2.431", "Al 2.431", "Al 2.431"], "the_replaced_atom's_bonds_ang": ["Al 2.372", "Al 2.372", "Al 2.372", "Al 2.372"], "atoms_near_the_dopant_ang": ["Ge 0.000 0.000 0.000", "Al -1.403 1.403 1.404", "Al -1.404 -1.404 -1.403", "Al 1.403 -1.403 1.404", "Al 1.404 1.404 -1.403", "P 0.000 -2.756 2.756", "P 0.000 2.756 -2.756", "P -2.756 0.000 2.756", "P 2.756 2.756 -0.001", "P 2.756 0.000 2.756", "P -2.756 2.756 0.001", "P -0.001 2.756 2.756", "P -0.001 -2.756 -2.756", "P 2.756 0.000 -2.756", "P 2.756 -2.756 0.001", "P -2.756 -0.001 -2.756", "P -2.756 -2.756 0.000"]}, "lattice_strain": {"method": "r²SCAN in VASP 6.6.1 (our patched build): the doped cell's stress, less the undoped cell's and corrected for the plane waves' cutoff and the forces left on its atoms, over the host's stiffness. This is the strain that would free the cell, to first order, averaged over the dopant's orientations. It includes the free carriers' own effect. The bands below are at the undoped lattice, and the gap's further change is the undoped host's under this strain, in r²SCAN.", "known_error": "Against measured lattices, for 17 dopants in Si, Ge, diamond, GaAs, GaSb and two oxides, the median error in the strain over the dopants' density was 0.25 Å³, or 9%, with every sign right, which passed our check. In those oxides, Nb's in SrTiO₃ was 1% too large, and Sn's in In₂O₃ 37% too small. It has no layered host.", "mean_linear_strain_percent": 0.34, "linear_strain_over_the_dopants'_density_ang3": 2.24, "gap's_further_change_eV": 0.018}, "bands": {"method": "Each method is a self-consistent run in VASP 6.6.1 (our patched build) on the structure above, with a Gaussian smearing of 0.08 eV and no spin–orbit coupling. Our own script unfolds its orbitals by projecting them on the host's Bloch states. A doped cell's band edge is where most of the weight of the host's edge state has gone, so the dopant's own states may lie in the gap beyond it. Where the dopant splits degenerate states, an edge or valley is the mean of those that fold onto one k-point of the cell. Changes are from the same cell with no dopant, and an edge's own shift is against the mean potential at the cores of the host's atoms beyond the dopant's neighbours. A share on an atom is that of the weight within all the atoms' spheres. Carriers count as free where over half of their orbital (or 35%, if that gives a whole number of them) lies on the host's few states nearest the edge, or nearly all on its nearest dozen, and the edge itself holds some. Two filled orbitals that share one such state evenly count as one. The plane waves reach 430 eV, with the PAW files Al_GW, Ge_d_GW and P_GW. Levels are from the doped cell's valence edge, and their ranges are over the k-points that were run. The dopant's own are the states with over a quarter of their weight on it, within the energies that were looked at. For these levels, an edge that isn't well defined is taken as the undoped cell's, aligned by the potential at the cores, or, in a cell with no free carriers or partly filled band, as its lowest empty level, if that is higher.", "known_error": "Which of a dopant's carriers are bound, and its own levels, weren't checked against measurements, and one dopant in a cell can't be a mixture of charge states. Mo on 6.25% of In₂O₃'s In sites has no free electrons here in HSE06, though measured Mo-doped films have 2 to 5×10²⁰ cm⁻³. In our tests on F in ZnO and Al in Si, a cutoff of 620 eV with finer grids moved the meta-GGAs' change of gap, Fermi level and mass by at most 1%. For Al in 54 atoms of Si, a finer k-mesh moved HSE06's by 3%, 1% and under 1%. The array's shape matters. For 147 dopants in two shapes of cell, scaled to one concentration, r²SCAN's change of gap differed by a median of 0.012 eV (28% of it), and for one in ten by over 0.04 eV, or more than its own size.", "HSE06, a screened hybrid": {"k_mesh": "2×2×2, shifted off Γ", "spin": "It was run without spin.", "outcome": "The dopant mixes so strongly with the host's valence band that its holes are neither clearly free nor clearly bound, so they are given no number, Fermi level or mass.", "undoped_gap_eV": 2.284, "conduction_edge": {"shift_eV": 0.058, "weight_kept_percent": 99, "on_the_dopant_percent": 2.5, "split_between": [{"shift_eV": 0.024, "weight_percent": 33}, {"shift_eV": 0.075, "weight_percent": 66}]}, "valence_edge": {"note": "It isn't well defined, since the dopant spreads its weight over levels that lie well apart.", "split_between": [{"shift_eV": -0.41, "weight_percent": 33}, {"shift_eV": 0.48, "weight_percent": 65}]}, "impurity_bands_in_the_gap": [{"range_at_its_few_k_points_eV": [-0.13, 0.48], "on_the_dopant_percent": 31, "on_its_neighbours_percent": 16, "can_hold_electrons": 4}], "dopant's_own_levels": [{"shell": "p", "range_at_its_few_k_points_eV": [-0.13, 0.27], "on_the_dopant_percent": 32}], "energies_looked_at_eV": [-0.9, 5.4], "notes": ["Its k-mesh is too coarse to give a wide band's mean level or filling, and may part one such band into several entries."]}, "r²SCAN, a meta-GGA": {"k_mesh": "6×6×6, shifted off Γ", "spin": "It was started with a moment, and lost it.", "outcome": "The dopant mixes so strongly with the host's valence band that its holes are neither clearly free nor clearly bound, so they are given no number, Fermi level or mass.", "undoped_gap_eV": 1.933, "conduction_edge": {"shift_eV": 0.075, "weight_kept_percent": 99, "on_the_dopant_percent": 2.4, "split_between": [{"shift_eV": 0.034, "weight_percent": 33}, {"shift_eV": 0.095, "weight_percent": 66}]}, "valence_edge": {"note": "It isn't well defined, since the dopant spreads its weight over levels that lie well apart.", "split_between": [{"shift_eV": -0.383, "weight_percent": 34}, {"shift_eV": 0.446, "weight_percent": 64}]}, "impurity_bands_in_the_gap": [{"mean_eV": 0.17, "range_eV": [-0.12, 0.45], "filled_percent": 76, "on_the_dopant_percent": 30, "on_its_neighbours_percent": 16, "can_hold_electrons": 4}], "dopant's_own_levels": [{"shell": "p", "lies": "in the gap", "mean_eV": 0.05, "range_eV": [-0.22, 0.39], "filled_percent": 89, "on_the_dopant_percent": 33}], "energies_looked_at_eV": [-0.9, 4.8]}, "TASK, a meta-GGA made for band gaps": {"k_mesh": "6×6×6, shifted off Γ", "spin": "It was started with a moment, and lost it.", "outcome": "The dopant mixes so strongly with the host's valence band that its holes are neither clearly free nor clearly bound, so they are given no number, Fermi level or mass.", "undoped_gap_eV": 2.492, "conduction_edge": {"shift_eV": 0.073, "weight_kept_percent": 99, "on_the_dopant_percent": 2.5, "split_between": [{"shift_eV": 0.025, "weight_percent": 33}, {"shift_eV": 0.097, "weight_percent": 66}]}, "valence_edge": {"note": "It isn't well defined, since the dopant spreads its weight over levels that lie well apart.", "split_between": [{"shift_eV": -0.391, "weight_percent": 36}, {"shift_eV": 0.503, "weight_percent": 63}]}, "impurity_bands_in_the_gap": [{"mean_eV": 0.23, "range_eV": [-0.08, 0.5], "filled_percent": 76, "on_the_dopant_percent": 33, "on_its_neighbours_percent": 15, "can_hold_electrons": 4}], "dopant's_own_levels": [{"shell": "p", "lies": "in the gap", "mean_eV": 0.12, "range_eV": [-0.15, 0.45], "filled_percent": 87, "on_the_dopant_percent": 36}], "energies_looked_at_eV": [-0.5, 5.5]}, "LAK, a meta-GGA made for gaps and bonding": {"k_mesh": "6×6×6, shifted off Γ", "spin": "It was started with a moment, and lost it.", "outcome": "The dopant mixes so strongly with the host's valence band that its holes are neither clearly free nor clearly bound, so they are given no number, Fermi level or mass.", "undoped_gap_eV": 2.399, "conduction_edge": {"shift_eV": 0.073, "weight_kept_percent": 99, "on_the_dopant_percent": 2.3, "split_between": [{"shift_eV": 0.036, "weight_percent": 33}, {"shift_eV": 0.091, "weight_percent": 66}]}, "valence_edge": {"note": "It isn't well defined, since the dopant spreads its weight over levels that lie well apart.", "split_between": [{"shift_eV": -0.368, "weight_percent": 37}, {"shift_eV": 0.498, "weight_percent": 61}]}, "impurity_bands_in_the_gap": [{"mean_eV": 0.22, "range_eV": [-0.05, 0.48], "filled_percent": 77, "on_the_dopant_percent": 31, "on_its_neighbours_percent": 17, "can_hold_electrons": 4}], "dopant's_own_levels": [{"shell": "p", "lies": "in the gap", "mean_eV": 0.12, "range_eV": [-0.14, 0.43], "filled_percent": 87, "on_the_dopant_percent": 34}], "energies_looked_at_eV": [-0.8, 5.2]}}, "run_times": ["PBEsol relaxation of a doped cell in VASP, 6 runs (64 atoms): 122 to 311 s each on 8 vCPUs (AMD EPYC).", "r²SCAN relaxation of a doped cell in VASP, 2 runs (32 to 64 atoms): 166 to 1,003 s each on 16 vCPUs (AMD EPYC).", "r²SCAN relaxation of a doped cell in VASP, 3 runs (64 atoms): 314 to 1,550 s each on 32 vCPUs (AMD EPYC).", "r²SCAN relaxation of a doped cell in VASP, 2 runs (32 atoms): 119 to 375 s each on 8 vCPUs (AMD EPYC).", "r²SCAN bands of the doped cell in VASP, 2 runs (32 atoms): 257 to 737 s each on 16 vCPUs (AMD EPYC, Intel Xeon).", "r²SCAN stress of the doped cell in VASP (32 atoms): 927 s on 16 vCPUs (AMD EPYC).", "r²SCAN stress of the undoped cell in VASP (32 atoms): 374 s on 16 vCPUs (Intel Xeon).", "r²SCAN bands of the undoped cell in VASP (32 atoms): 381 s on 16 vCPUs (AMD EPYC).", "r²SCAN bands of the undoped cell with carriers in a uniform background in VASP (32 atoms): 298 s on 16 vCPUs (Intel Xeon).", "TASK bands of the doped cell in VASP (32 atoms): 501 s on 16 vCPUs (Intel Xeon).", "TASK bands of the undoped cell in VASP (32 atoms): 271 s on 16 vCPUs (AMD EPYC).", "TASK bands of the undoped cell with carriers in a uniform background in VASP (32 atoms): 384 s on 16 vCPUs (Intel Xeon).", "LAK bands of the doped cell in VASP (32 atoms): 577 s on 16 vCPUs (AMD EPYC).", "LAK bands of the undoped cell in VASP (32 atoms): 192 s on 16 vCPUs (AMD EPYC).", "LAK bands of the undoped cell with carriers in a uniform background in VASP (32 atoms): 195 s on 16 vCPUs (AMD EPYC).", "HSE06 bands of the doped cell in VASP (32 atoms): 1,010 s on 16 vCPUs (Intel Xeon).", "HSE06 bands of the undoped cell in VASP (32 atoms): 690 s on 16 vCPUs (AMD EPYC).", "HSE06 bands of the undoped cell with carriers in a uniform background in VASP (32 atoms): 540 s on 16 vCPUs (AMD EPYC)."]}